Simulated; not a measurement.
{"formula": "C", "crystal": "diamond", "space_group": "Fd-3m", "property": "how much a point defect lowers the lattice thermal conductivity", "of": {"defect": "N on C's site", "site": "8a (0.125, 0.125, 0.125)", "charge": 1, "unpaired_electrons": 0, "guest's_distance_from_that_site_in_r²SCAN_Å": 0.0, "masses_amu": {"N": 14.0, "C": 12.0}, "1e20_per_cm3_as_percent_of_the_atoms": 0.056}, "series": ["Defects on C's site in diamond, at a charge of +1, as scatterers of heat", "N on C's site in diamond, at each charge, as a scatterer of heat", "N on C's site in different crystals, at a charge of +1, as a scatterer of heat"], "method": {"programs": "VASP 6.6.1 for the forces, phono3py 4.13 for three-phonon scattering and the Boltzmann equation, FourPhonon 1.3 for four-phonon scattering, and our own scripts for the sum over the three lowest branches, isotope scattering (by Tamura's formula), relaxations, force constants and T-matrix", "steps": ["The defect's spin and starting structure were taken from a separate search of ours in VASP, among several structures. By that search's energies in r²SCAN, set against HSE06's band edges, this is its stable charge for Fermi levels from 0 to 3.37 eV above the valence-band top, in a gap of 5.3 eV.", "It was relaxed in r²SCAN in supercells of 64 and 216 sites, and from r²SCAN's structure in HSE06 and in PBEsol in 64, each at that method's own lattice constants, in a uniform background charge. Since one k-point can distort a defect in the small supercell, r²SCAN relaxed it there with 4 symmetric ones, and the force that one alone then leaves was taken out of the other two methods' relaxations. Its distances and stretching constants are given for the large supercell in r²SCAN, and for the small one in the other two.", "In each of those, force constants were calculated for the guest and its first neighbours, and for any far-moved or spin-bearing atoms and their neighbours, by moves of ±0.02 Å, with symmetry used for equivalent atoms. In r²SCAN's small supercell that was done for the nearest 17 atoms, out to about the second neighbours, and every method takes the outer ones' part from there. HSE06 and PBEsol take the change from the small supercell to the large one from r²SCAN. Further out, to about 7 Å, the change in the force constants comes from the defect's strain and the pure crystal's third-order constants.", "Each phonon's rate of scattering is the T-matrix's, which holds to all orders for one defect in an endless crystal (after Mingo and others, 2010). It's averaged over the defect's orientations, multiplied by the concentration, and added to the phonon's other rates. A rate that is given for a frequency is a weighted mean over the phonons within about 12% of it, each scaled to it as the fourth power (or within about 20% and as the square, for the pure crystal's). So near a sharp resonance it can be far from the rate at that very frequency. Mass and bonds interfere, so their separate parts don't add up to the whole. A resonance here is a frequency at which one scattering channel's phase shift rises through an odd multiple of π/2, where that channel scatters as strongly as it can. It may be sharp or very broad, and is counted only if the shift goes on by at least 0.1π before it falls back. The shifts are found with the crystal's spectrum smoothed over about 0.2% of its highest frequency, so a resonance that needs a sharper feature of that spectrum, such as a flat band's edge, isn't counted. In 200 tests on coarser grids of frequencies and wavevectors, 96% gave the same result within 3%. In the others the lowest resonance moved by up to 60%, or was found on only one grid.", "The pure crystal was relaxed in each method, at 0 K and with no thermal expansion. HSE06's was relaxed in r²SCAN with the hybrid's change in the forces and stress added, as found in a supercell of 64 atoms.", "Its harmonic force constants come from moving each atom by ±0.02 Å, in r²SCAN in a supercell of 216 atoms. HSE06's and PBEsol's are those, plus the method's own difference from r²SCAN in 64 atoms. Each supercell has one k-point, away from Γ, and a cutoff of 420 eV.", "Its third- and fourth-order constants were fitted to the forces in small, randomly shaken supercells, in r²SCAN and in PBEsol. HSE06 has no fit of its own. It takes r²SCAN's, with the third order multiplied by 1.06, the ratio of the two methods' cubic forces in one shaken supercell.", "The conductivity is the lattice's alone, with three-phonon, four-phonon and natural isotope scattering, and is a mean over directions unless one is named. Relaxation times were summed over a mesh of 29,791 wavevectors, except in the three lowest branches, which our own script summed over 6,000 distinct ones that crowd towards Γ. There the three- and four-phonon rates are interpolated, with the three-phonon ones near Γ calculated on meshes two and four times as fine. For longer waves than were calculated, both are taken to fall as the square of the frequency. What the full solution of the Boltzmann equation adds to the relaxation times' result was taken from a mesh of 9,261 wavevectors, and the tunnelling between branches was added."], "known_error": "This method missed our pass mark against measurements at 300 K. For 11 impurities that give few free carriers, r²SCAN's added thermal resistivity is typically off by a factor of 1.6, either way, where the mark was 1.5. The worst three are off by 2.5 to 3, and the conductivity itself typically by 22%. Of 21 pairs of their samples that differ clearly, 15 are in the right order. A twelfth impurity gave no result. It's much worse for dopants that give free carriers. For five in Si, 3C-SiC and GaN, the measured added resistivity is typically four times r²SCAN's, and can be far more, probably because the carriers' own scattering is left out. So these values aren't those of a crystal with that many free carriers. The change in the force constants is cut off beyond the nearest atoms, in every method alike. Against r²SCAN's own forces for a frozen sound wave, on ten dopants, that put the bonds' part of the scattering off by about 10% in the middle of the acoustic band, and by a typical factor of 1.5 (2.7 at worst) at the lowest frequencies tested, either way. Against published calculations of 12 defects, r²SCAN's added resistivity is within 40% for nine. For three shallow dopants it's about two to four times smaller than theirs, which we haven't explained."}, "results": {"r²SCAN": {"mean_conductivity_at_300_K_without_free_carriers_W_per_m_K": {"pure": 2250, "1e17 per cm³": 2250, "1e18 per cm³": 2240, "1e19 per cm³": 2160, "1e20 per cm³": 1730, "1e21 per cm³": 1040}, "defects_per_cm3_that_lower_it_by": {"a tenth": 2.8e+19, "half": 7.3e+20}, "with_1e20_defects_per_cm3": {"fall_at_300_K_percent": 23, "added_thermal_resistivity_at_300_K_m_K_per_kW": 0.13, "conductivity_at_300_K_with_part_of_the_scattering_W_per_m_K": {"the change of mass alone": 2140, "the change of the bonds alone": 1830}, "other_conductivities_W_per_m_K": {"at 200 K": {"pure": 4770, "with_defects": 3790}, "at 400 K": {"pure": 1540, "with_defects": 1200}, "at 600 K": {"pure": 964, "with_defects": 799}, "with boundaries that limit free paths to 20 nm, at 300 K": {"pure": 77.9, "with_defects": 74.7}, "with boundaries that limit free paths to 100 nm, at 300 K": {"pure": 314, "with_defects": 280}, "with boundaries that limit free paths to 1000 nm, at 300 K": {"pure": 1220, "with_defects": 951}}, "below_which_half_of_the_heat_is_carried_by_relaxation_times_at_300_K": {"frequency_THz": {"pure": 14}, "free_path_nm": {"pure": 500}}, "mean_scattering_rates_of_phonons_at_300_K_per_ns": {"4 THz": {"by_the_defects": 0.0072, "by_their_mass_alone": 0.0012, "by_their_bonds_alone": 0.006, "in_the_pure_crystal": 4.3}, "6 THz": {"by_the_defects": 0.038, "by_their_mass_alone": 0.0063, "by_their_bonds_alone": 0.032, "in_the_pure_crystal": 8.7}, "8 THz": {"by_the_defects": 0.13, "by_their_mass_alone": 0.022, "by_their_bonds_alone": 0.11, "in_the_pure_crystal": 13}, "12 THz": {"by_the_defects": 0.75, "by_their_mass_alone": 0.14, "by_their_bonds_alone": 0.62, "in_the_pure_crystal": 19}, "16 THz": {"by_the_defects": 3.6, "by_their_mass_alone": 0.82, "by_their_bonds_alone": 2.9, "in_the_pure_crystal": 21}, "24 THz": {"by_the_defects": 21, "by_their_mass_alone": 2.8, "by_their_bonds_alone": 14, "in_the_pure_crystal": 40}}}, "lowest_resonance": "none up to 28 THz, below which over 90% of the pure crystal's heat is carried", "the_guest's_neighbours": [{"to": "4 C", "distance_Å": 1.56, "stretching_constant_eV_per_Å2": 5.5}], "C's_neighbours_in_the_pure_crystal": [{"to": "4 C", "distance_Å": 1.54, "stretching_constant_eV_per_Å2": 13.8}], "principal_stiffnesses_against_moving_that_atom_alone_eV_per_Å2": {"N": [38.0, 38.0, 38.0], "C in the pure crystal": [46.2, 46.2, 46.2]}}, "HSE06": {"mean_conductivity_at_300_K_without_free_carriers_W_per_m_K": {"pure": 2510, "1e17 per cm³": 2510, "1e18 per cm³": 2500, "1e19 per cm³": 2440, "1e20 per cm³": 2060, "1e21 per cm³": 1300}, "defects_per_cm3_that_lower_it_by": {"a tenth": 4.2e+19, "half": "over 1e21"}, "with_1e20_defects_per_cm3": {"fall_at_300_K_percent": 18, "added_thermal_resistivity_at_300_K_m_K_per_kW": 0.088, "conductivity_at_300_K_with_part_of_the_scattering_W_per_m_K": {"the change of mass alone": 2400, "the change of the bonds alone": 2160}, "other_conductivities_W_per_m_K": {"at 200 K": {"pure": 5440, "with_defects": 4540}, "at 400 K": {"pure": 1700, "with_defects": 1400}, "at 600 K": {"pure": 1060, "with_defects": 915}, "with boundaries that limit free paths to 20 nm, at 300 K": {"pure": 79.3, "with_defects": 76.8}, "with boundaries that limit free paths to 100 nm, at 300 K": {"pure": 323, "with_defects": 297}, "with boundaries that limit free paths to 1000 nm, at 300 K": {"pure": 1300, "with_defects": 1070}}, "below_which_half_of_the_heat_is_carried_by_relaxation_times_at_300_K": {"frequency_THz": {"pure": 14}, "free_path_nm": {"pure": 580}}, "mean_scattering_rates_of_phonons_at_300_K_per_ns": {"4 THz": {"by_the_defects": 0.0045, "by_their_mass_alone": 0.0011, "by_their_bonds_alone": 0.0034, "in_the_pure_crystal": 3.3}, "6 THz": {"by_the_defects": 0.024, "by_their_mass_alone": 0.006, "by_their_bonds_alone": 0.019, "in_the_pure_crystal": 6.9}, "8 THz": {"by_the_defects": 0.082, "by_their_mass_alone": 0.021, "by_their_bonds_alone": 0.064, "in_the_pure_crystal": 11}, "12 THz": {"by_the_defects": 0.48, "by_their_mass_alone": 0.14, "by_their_bonds_alone": 0.37, "in_the_pure_crystal": 17}, "16 THz": {"by_the_defects": 2.4, "by_their_mass_alone": 0.76, "by_their_bonds_alone": 1.8, "in_the_pure_crystal": 19}, "24 THz": {"by_the_defects": 12, "by_their_mass_alone": 2.7, "by_their_bonds_alone": 8.7, "in_the_pure_crystal": 38}}}, "lowest_resonance": "none up to 28 THz, below which over 90% of the pure crystal's heat is carried", "the_guest's_neighbours": [{"to": "4 C", "distance_Å": 1.54, "stretching_constant_eV_per_Å2": 7.7}], "C's_neighbours_in_the_pure_crystal": [{"to": "4 C", "distance_Å": 1.53, "stretching_constant_eV_per_Å2": 15.6}], "principal_stiffnesses_against_moving_that_atom_alone_eV_per_Å2": {"N": [41.7, 41.7, 41.7], "C in the pure crystal": [48.9, 48.9, 48.9]}}, "PBEsol": {"mean_conductivity_at_300_K_without_free_carriers_W_per_m_K": {"pure": 2220, "1e17 per cm³": 2220, "1e18 per cm³": 2210, "1e19 per cm³": 2150, "1e20 per cm³": 1790, "1e21 per cm³": 1120}, "defects_per_cm3_that_lower_it_by": {"a tenth": 3.7e+19, "half": "over 1e21"}, "with_1e20_defects_per_cm3": {"fall_at_300_K_percent": 20, "added_thermal_resistivity_at_300_K_m_K_per_kW": 0.11, "conductivity_at_300_K_with_part_of_the_scattering_W_per_m_K": {"the change of mass alone": 2120, "the change of the bonds alone": 1880}, "other_conductivities_W_per_m_K": {"at 200 K": {"pure": 4770, "with_defects": 3940}, "at 400 K": {"pure": 1510, "with_defects": 1230}, "at 600 K": {"pure": 934, "with_defects": 800}, "with boundaries that limit free paths to 20 nm, at 300 K": {"pure": 79.5, "with_defects": 76.7}, "with boundaries that limit free paths to 100 nm, at 300 K": {"pure": 319, "with_defects": 290}, "with boundaries that limit free paths to 1000 nm, at 300 K": {"pure": 1210, "with_defects": 986}}, "below_which_half_of_the_heat_is_carried_by_relaxation_times_at_300_K": {"frequency_THz": {"pure": 14}, "free_path_nm": {"pure": 490}}, "mean_scattering_rates_of_phonons_at_300_K_per_ns": {"4 THz": {"by_the_defects": 0.0059, "by_their_mass_alone": 0.0013, "by_their_bonds_alone": 0.0047, "in_the_pure_crystal": 4.1}, "6 THz": {"by_the_defects": 0.032, "by_their_mass_alone": 0.0067, "by_their_bonds_alone": 0.025, "in_the_pure_crystal": 8.2}, "8 THz": {"by_the_defects": 0.11, "by_their_mass_alone": 0.023, "by_their_bonds_alone": 0.085, "in_the_pure_crystal": 13}, "12 THz": {"by_the_defects": 0.61, "by_their_mass_alone": 0.16, "by_their_bonds_alone": 0.47, "in_the_pure_crystal": 19}, "16 THz": {"by_the_defects": 3.1, "by_their_mass_alone": 0.94, "by_their_bonds_alone": 2.3, "in_the_pure_crystal": 22}, "24 THz": {"by_the_defects": 17, "by_their_mass_alone": 2.6, "by_their_bonds_alone": 11, "in_the_pure_crystal": 42}}}, "lowest_resonance": "none up to 28 THz, below which over 90% of the pure crystal's heat is carried", "the_guest's_neighbours": [{"to": "4 C", "distance_Å": 1.55, "stretching_constant_eV_per_Å2": 6.3}], "C's_neighbours_in_the_pure_crystal": [{"to": "4 C", "distance_Å": 1.54, "stretching_constant_eV_per_Å2": 14.2}], "principal_stiffnesses_against_moving_that_atom_alone_eV_per_Å2": {"N": [37.4, 37.4, 37.4], "C in the pure crystal": [45.1, 45.1, 45.1]}}}, "agreement": "At 300 K, 1e20 of these defects per cm³ lower the mean conductivity by 23% in r²SCAN, 18% in HSE06 and 20% in PBEsol. So the methods roughly agree on the added resistivity, whose largest value is 1.50 times the smallest. Beside that of the C that it replaces, the guest's mean stiffness is 18% lower in r²SCAN, 15% lower in HSE06 and 17% lower in PBEsol. In every method the change of the bonds alone scatters more than that of mass. None of them has a resonance in the range that was searched.", "structure": {"host": {"cell_in_Å": {"r²SCAN": {"a": 3.561}, "HSE06": {"a": 3.543}, "PBEsol": {"a": 3.555}}, "sites_in_r²SCAN": [["C", "8a", 0.125, 0.125, 0.125]], "origin_choice": 2, "starting_structure": "a measured one from the Crystallography Open Database"}, "the_guest's_place_in_r²SCAN_as_fractions_of_the_cell": [0.125, 0.125, 0.125], "nearby_atoms_in_r²SCAN_in_Å_from_the_guest_with_x_along_a_and_y_in_the_plane_of_a_and_b": [["N", 0.0, 0.0, 0.0], ["C", 0.9, -0.9, 0.9], ["C", 0.9, 0.9, -0.9], ["C", -0.9, 0.9, 0.9], ["C", -0.9, -0.9, -0.9], ["C", 0.01, 1.78, 1.78], ["C", 0.01, -1.78, -1.78], ["C", -1.78, -1.78, 0.01], ["C", -1.78, -0.01, 1.78], ["C", 1.78, 1.78, 0.01], ["C", 1.78, -0.01, -1.78], ["C", -0.01, 1.78, -1.78], ["C", -1.78, 0.01, -1.78], ["C", -1.78, 1.78, -0.01], ["C", -0.01, -1.78, 1.78], ["C", 1.78, -1.78, -0.01], ["C", 1.78, 0.01, 1.78]]}, "notes": {"on all the methods": ["These values are for this defect alone, spread at random, with no clusters or precipitates. The higher concentrations may be far more than the crystal can dissolve.", "A charged defect comes with free carriers or with other defects that balance its charge, and their own scattering is left out, as is any heat that carriers conduct. For a shallow dopant, the free carriers can scatter more than the dopant does.", "Spin–orbit coupling is left out.", "In r²SCAN, the added resistivity at 1e20 per cm³ changes by 0.44% without the finest mesh of wavevectors, by relaxation times, and by 1.5% if the second neighbours' own force constants come from the strain alone.", "The pure crystal's own force constants and scattering rates were calculated once beforehand, in 65 core-hours, which the runs below leave out.", "VASP prints its BRMIX warning once in a charged cell's first, rough run, since that starts from neutral atoms' density. That one is harmless."]}, "run_times": ["r²SCAN relaxation in VASP (64 atoms): 124 s on 32 vCPUs (AMD EPYC).", "r²SCAN relaxation in VASP, 2 runs (64 to 216 atoms): 22 to 307 s each on 16 vCPUs (AMD EPYC, Intel Xeon).", "r²SCAN force constants in VASP, 2 runs (64 to 216 atoms): 291 to 1,224 s each on 16 vCPUs (AMD EPYC).", "the change in the force constants, and the supercell's stability, 4 runs: 2 to 3 s each on 4 vCPUs (AMD EPYC).", "the T-matrix, and the Boltzmann equation in phono3py, 3 runs: 296 to 302 s each on 16 vCPUs (Intel Xeon).", "the scattering's phase shifts, for any resonances, 3 runs: 87 to 114 s each on 16 vCPUs (AMD EPYC, Intel Xeon).", "HSE06 relaxation in VASP (64 atoms): 132 s on 16 vCPUs (Intel Xeon).", "HSE06 force constants in VASP (64 atoms): 406 s on 16 vCPUs (AMD EPYC).", "PBEsol relaxation in VASP (64 atoms): 38 s on 16 vCPUs (AMD EPYC).", "PBEsol force constants in VASP (64 atoms): 81 s on 16 vCPUs (AMD EPYC)."]}